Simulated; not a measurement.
{"formula": "NbWB3", "space_group": "Cmcm", "property": "surface energy and work function", "of": {"face": "(1 1 0)", "termination": "Nb, with W at 0.42 Å beneath it as cut"}, "method": {"name": "r²SCAN on a slab", "program": "dft", "known_error": "In our r²SCAN tests, work functions were 0.2 eV too low on average and up to 0.7 (37 faces of 16 crystals), and five elements' mean surface energies within 21% of measurement; compounds' are untested."}, "notes": ["The surface stress is rough: in our test on one face of a metal, it went from 0.8 to 1.9 N/m with the mesh and the thickness.", "The cut breaks 39.8 Nb–B (2.42 to 2.50 Å), 19.9 W–B (2.29 to 2.33 Å), 13.3 Nb–Nb (3.14 to 3.25 Å) and 13.3 W–W (2.89 to 3.25 Å) bonds per nm², for the two new faces together.", "The slab is bare and stoichiometric. A learned potential (PET-OMat) chose its cut and starting positions, from which r²SCAN relaxed it. A reconstruction may have been missed, and no other thickness was tried.", "The values leave out spin–orbit coupling."], "structure": {"cell": {"a": 3.247, "b": 19.192, "c": 3.101}, "sites": [["Nb", "4c", 0, 0.0713, 0.25], ["W", "4c", 0, 0.7976, 0.25], ["B", "4c", 0, 0.3819, 0.25], ["B", "4c", 0, 0.4768, 0.25], ["B", "4c", 0, 0.6701, 0.25]], "relaxed_in": "r²SCAN", "starting_structure": "a calculated one, made by putting other elements into a structure from the Materials Project or the Crystallography Open Database and relaxing it with the learned potential PET-OMat", "slab": {"atoms": 40, "thickness_A": 12.8, "surface_cell": {"a": 3.1, "b": 9.73, "gamma": 90.0}}}, "values": {"surface_energy_J_per_m2": 3.4, "work_function_eV": 4.28, "tensile_surface_stress_averaged_over_directions_N_per_m": 3.2, "outer_atoms_move_out_from_slab_middle_A": {"Nb": -0.14}}, "ground_state": {"method": "r²SCAN", "program": "dft", "energy_above_hull_meV_per_atom": 0, "magnetic_order": "none"}, "run_times": {"this_property": ["The learned potential PET-OMat, first guess at the structure, which DFT may not use (10 atoms): 8 s on 4 vCPUs (AMD EPYC).", "The learned potential PET-OMat, screening and relaxations of candidate slabs, 3 runs (at most 112 atoms): from 46 s (1 face) to 3.1 min (14 faces) on 16 vCPUs (AMD EPYC), summing to 5.1 min.", "r²SCAN relaxation in a fixed cell (50 atoms, 36 k-points, cell with vacuum, 7 steps): 5 s on one H100 GPU.", "r²SCAN relaxation in a fixed cell, 2 runs (cell with vacuum): 27 s (20 atoms, 144 k-points, 7 steps) and 66 s (40 atoms, 48 k-points, 6 steps) on 16 vCPUs (Intel Xeon).", "r²SCAN single point, 5 runs: from 19 s (10 atoms, 2,142 k-points) to 54 s (50 atoms, 78 k-points, cell with vacuum) on 16 vCPUs, summing to 2.5 min.", "r²SCAN single point (10 atoms, 2,418 k-points): 2.6 min on 4 vCPUs (AMD EPYC 7R32).", "Together these used 2.6 vCPU-hours and 5 s of an H100.", "These runs were for 3 cuts of its faces together."]}}